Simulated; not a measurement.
{"formula": "LaZn3P3", "space_group": "P6_3/m", "property": "relaxed structure and formation energy", "method": {"name": "r²SCAN", "program": "dft", "known_error": "On compounds other than oxides and halides in our tests, it missed measured formation enthalpies by 0.06 eV per atom and volumes by 1.6% on average. Its competing phases and elements may have used any of our builds. Put on one zero, their energies agreed within 0.13 meV per atom in nine of ten, but about one magnetic run in fifty ended in another state."}, "notes": ["A learned potential took the relaxation's first steps, and DFT finished it. No distortion of lower symmetry was looked for, except any that an order of spins or orbitals brings, so the crystal may be unstable against one.", "The hull is built from a list of measured and predicted phases of these elements, in the same method. Most of those were relaxed by a learned potential and then loosely by DFT, which in a few left the potential's cell as it was.", "The formation energy is relative to double hcp La, hcp Zn and black P (measured enthalpies usually start from red P or else from white P, which lies higher)."], "values": {"formation_energy_eV_per_atom": -0.727, "energy_above_hull_meV_per_atom": 33, "cohesive_energy_eV_per_atom": 3.37, "band_gap_eV": 0.78, "gap_is_direct": false, "least_direct_gap_eV": 1.19, "density_g_per_cm3": 4.52, "volume_Å3_per_atom": 22.48, "magnetic_order": "none", "dimensions_of_bonding": 3, "is_polar": false, "nearest_neighbours_Å": {"Zn–P": 2.33, "La–P": 3.03}, "neighbours": {"La": "6 P at 3.03 Å, 9 Zn (3 at 3.45 and 6 at 3.53 Å) and 2 La at 3.97 Å [LaP₆ trigonal prism; 3 more P at 3.91 Å]", "Zn": "4 P (1 at 2.33, 2 at 2.34 and 1 at 2.97 Å) and 3 La (1 at 3.45 and 2 at 3.53 Å) [ZnP₄, with angles of 91, 96, 116 and 122°]", "P": "4 Zn (1 at 2.33, 2 at 2.34 and 1 at 2.97 Å) and 2 La at 3.03 Å"}, "shortest_distances_of_other_pairs_Å": {"Zn–Zn": 3.77}, "lowest_mixture_of_other_formulas": [{"formula": "Zn3P2", "space_group": "P4_2/nmc", "share_of_atoms": 0.714, "formation_energy_eV_per_atom": -0.277, "structure_is_from": "the Materials Project"}, {"formula": "LaP", "space_group": "Fm-3m", "share_of_atoms": 0.286, "formation_energy_eV_per_atom": -1.823, "structure_is_from": "the Materials Project"}], "energy_above_that_mixture_meV_per_atom": -9}, "measured": ["Measured on LaZn3P3 (hexagonal ScAl3C3-type, P63/mmc): band gap 0.4 eV (powder, UV-Vis diffuse reflectance)."], "structure": {"cell": {"a": 9.569, "c": 3.969}, "sites": [["La", "2c", "1/3", "2/3", 0.25], ["Zn", "6h", 0.3543, 0.0368, 0.25], ["P", "6h", 0.4152, 0.305, 0.25]], "relaxed_in": "r²SCAN", "before_relaxation": {"source": "a calculated one from the Alexandria database", "space_group": "P6_3/m", "cell": {"a": 9.61, "c": 3.999}, "sites": [["La", "2c", "1/3", "2/3", 0.25], ["Zn", "6h", 0.3673, 0.0423, 0.25], ["P", "6h", 0.4195, 0.3105, 0.25]]}}, "notes_on_the_results": {"notes": ["Through its 6 P, La shares faces with 2 La, edges with 9 Zn, and corners with 6 Zn. Through its 4 P, Zn shares edges with 3 La and 2 Zn, and corners with 2 La and 8 Zn (Zn–P–Zn 108 to 144°).", "The crystal lies 33 meV per atom above another structure of this formula, one built by analogy with a form of LaZn₃As₃, in space group Pnma. That structure has a formation energy of −0.760 eV per atom and 19.5 Å³ per atom, and is listed with 28 atoms in its primitive cell. On its own mesh of k-points, that structure's gap is 0.4 eV in r²SCAN (a full calculation, which looks between those k-points, may find it up to 1 eV narrower, or closed).", "No moments survive from a start with parallel spins.", "The band gap is indirect, from Γ to M. The least direct gap lies at Γ.", "At its size, the gap in r²SCAN is typically 20 to 40% too narrow, by our tests, and can be under half the real one."]}, "run_times": {"relaxation_and_ground_state": ["The learned potential PET-MAD, first guess at the structure, which DFT may not use (14 atoms): 12 s on 4 vCPUs (Intel Xeon).", "r²SCAN single point, 2 runs (14 atoms): 14 s (160 k-points) and 16 s (54 k-points, spin-polarised) on 4 vCPUs (AMD EPYC).", "r²SCAN relaxation (14 atoms, 72 k-points, 7 steps): 10 s on 16 vCPUs (AMD EPYC).", "r²SCAN single point with band energies (14 atoms, 128 k-points, bands at 64 k-points): 10 s on 16 vCPUs (AMD EPYC).", "r²SCAN single point with band energies (14 atoms, 128 k-points, bands at 10 k-points): 13 s on 4 vCPUs (AMD EPYC).", "Together these used 9.0 vCPU-minutes."]}}